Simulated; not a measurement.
{"formula": "RbAsO2", "space_group": "Pbcm", "property": "Raman spectrum", "method": {"name": "harmonic modes at Γ, from force constants, Born charges and Raman tensors by perturbation theory in r²SCAN, with Placzek's formula for a powder's areas at 532 nm and 300 K, off resonance", "program": "The DFT code, with our own scripts for the modes, their symmetries and their areas", "known_error": "In our tests on 40 insulators, half of 110 measured Raman lines were met within 1.4%, and nine in ten within 7%; the line of largest area was the one that is measured strongest in 8 of 10 crystals (whose spectra we took from memory), and no efficiency was set against a measured one."}, "notes": ["Strongest means of largest area. Widths aren't calculated, and a narrow line may stand taller.", "Only a few kinds of bond are examined in naming a mode's motion, so it may also stretch others.", "The remaining notes are on the crystal's structure and ground state.", "The gap in r²SCAN is typically 20 to 30% too narrow, by our tests."], "caution": "Some of these results are doubtful; see the notes after them.", "structure": {"cell": {"a": 7.433, "b": 7.807, "c": 5.486}, "sites": [["Rb", "4d", 0.139, 0.1011, 0.25], ["As", "4d", 0.3494, 0.6357, 0.25], ["O", "4c", 0.7688, 0.25, 0], ["O", "4d", 0.2236, 0.4558, 0.25]], "relaxed_in": "r²SCAN", "starting_structure": "a measured one from the Crystallography Open Database"}, "values": {"lines_allowed_by_symmetry": 24, "strongest_line_cm-1": 835, "strongest_line_percent_of_area": 23, "strongest_line_efficiency_1e-9_per_cm_per_sr": 87, "total_efficiency_1e-9_per_cm_per_sr": 380, "lines": [{"frequency_cm-1": 34, "symmetry": "B1g", "area_percent_of_strongest": null, "kinetic_energy_and_motion": "Rb 42%, As 42%, O 16%"}, {"frequency_cm-1": 38, "symmetry": "B2g", "area_percent_of_strongest": null, "kinetic_energy_and_motion": "As 49%, Rb 32%, O 19%"}, {"frequency_cm-1": 66, "symmetry": "Ag", "area_percent_of_strongest": 62, "kinetic_energy_and_motion": "As 62%, O 23%, Rb 15%"}, {"frequency_cm-1": 68, "symmetry": "B1g", "area_percent_of_strongest": "<1", "kinetic_energy_and_motion": "Rb 67%, As 21%"}, {"frequency_cm-1": 81, "symmetry": "B2g", "area_percent_of_strongest": 3, "kinetic_energy_and_motion": "O 46%, Rb 40%"}, {"frequency_cm-1": 82, "symmetry": "Ag", "area_percent_of_strongest": 6, "kinetic_energy_and_motion": "Rb 100%"}, {"frequency_cm-1": 98, "symmetry": "Ag", "area_percent_of_strongest": 12, "kinetic_energy_and_motion": "Rb 84%"}, {"frequency_cm-1": 99, "symmetry": "B1g", "area_percent_of_strongest": "<1", "kinetic_energy_and_motion": "Rb 62%, As 23%"}, {"frequency_cm-1": 109, "symmetry": "B3g", "area_percent_of_strongest": 1, "kinetic_energy_and_motion": "Rb 93%"}, {"frequency_cm-1": 117, "symmetry": "B1g", "area_percent_of_strongest": 4, "kinetic_energy_and_motion": "O 41%, As 30%, Rb 29%"}, {"frequency_cm-1": 132, "symmetry": "Ag", "area_percent_of_strongest": 19, "kinetic_energy_and_motion": "As 57%, O 43%"}, {"frequency_cm-1": 148, "symmetry": "B2g", "area_percent_of_strongest": "<1", "kinetic_energy_and_motion": "O 58%, Rb 27%"}, {"frequency_cm-1": 149, "symmetry": "B3g", "area_percent_of_strongest": 24, "kinetic_energy_and_motion": "As 65%, O 32%"}, {"frequency_cm-1": 257, "symmetry": "Ag", "area_percent_of_strongest": 45, "kinetic_energy_and_motion": "O 71%, As 28%"}, {"frequency_cm-1": 265, "symmetry": "B3g", "area_percent_of_strongest": 32, "kinetic_energy_and_motion": "O 93%"}, {"frequency_cm-1": 280, "symmetry": "B1g", "area_percent_of_strongest": 11, "kinetic_energy_and_motion": "O 62%, As 37%"}, {"frequency_cm-1": 302, "symmetry": "B2g", "area_percent_of_strongest": 18, "kinetic_energy_and_motion": "O 81%, As 18%"}, {"frequency_cm-1": 333, "symmetry": "B1g", "area_percent_of_strongest": "<1", "kinetic_energy_and_motion": "O 78%, As 21%"}, {"frequency_cm-1": 464, "symmetry": "B3g", "area_percent_of_strongest": 14, "kinetic_energy_and_motion": "O 71%, As 29%; stretches As–O"}, {"frequency_cm-1": 488, "symmetry": "B2g", "area_percent_of_strongest": 4, "kinetic_energy_and_motion": "O 95%; stretches As–O"}, {"frequency_cm-1": 557, "symmetry": "Ag", "area_percent_of_strongest": 56, "kinetic_energy_and_motion": "O 74%, As 26%"}, {"frequency_cm-1": 654, "symmetry": "B1g", "area_percent_of_strongest": 14, "kinetic_energy_and_motion": "O 89%; stretches As–O"}, {"frequency_cm-1": 827, "symmetry": "B1g", "area_percent_of_strongest": 7, "kinetic_energy_and_motion": "O 86%; stretches As–O"}, {"frequency_cm-1": 835, "symmetry": "Ag", "area_percent_of_strongest": 100, "kinetic_energy_and_motion": "O 84%, As 16%; stretches As–O"}], "optical_modes_by_where_symmetry_allows_them": {"Raman": "7Ag + 8B1g + 5B2g + 4B3g", "infrared": "4B1u + 7B2u + 6B3u", "neither Raman nor infrared": "4Au"}, "mean_electronic_permittivity": 2.96}, "ground_state": {"method": "r²SCAN", "program": "dft", "energy_above_hull_meV_per_atom": 0, "magnetic_order": "none"}, "notes_on_the_results": {"notes": ["Its lines under 50 cm⁻¹ aren't counted among the strongest, in the shares or in the efficiencies. They lie close to the laser's own line, and their areas go nearly as the inverse square of an unsure frequency. As calculated, and in percent of the strongest line above 50 cm⁻¹, those areas are 33 at 34 and 10 at 38 cm⁻¹.", "In the vibration at 835 cm⁻¹, with the largest move of an atom taken as 0.1 Å, the first-order changes of length include 0.00 to +0.12 Å for As–O (1.69 to 1.86 Å long, and changing most at 1.69) and −0.09 to 0.00 Å for Rb–O (2.84 to 3.29 Å long, and changing most at 2.84).", "For the three strongest lines above 50 cm⁻¹, the sites with at least 15% of the kinetic energy are: O2 (83%) and As (16%) in the Ag line at 835 cm⁻¹; As (62%), O1 (21%) and Rb (15%) in the Ag line at 66 cm⁻¹; O1 (65%) and As (26%) in the Ag line at 557 cm⁻¹. An element's sites are numbered in the structure's order.", "In its harmonic spectrum, by frozen waves, a mode at Γ or on the zone's boundary is too soft, beside the calculation's noise, to be sure of its frequency or that it's real."]}, "run_times": {"this_property": ["r²SCAN DFPT Γ-point phonons, permittivity and Born charges with their ground state (16 atoms, 45 k-points, further k-points of its own for the field's response): 24 s on 16 vCPUs (AMD EPYC).", "r²SCAN DFPT Raman tensors and χ⁽²⁾ with their ground state (16 atoms, 18 k-points, 36-point k-mesh for the density and further k-points of its own for the field's response): 1.8 min on 16 vCPUs (Intel Xeon).", "Together these used 36 vCPU-minutes."]}}